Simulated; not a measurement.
{"formula": "BeCdGe2P4", "space_group": "I-4", "property": "point defect", "of": {"defect": "Ge vacancy", "site": ["Ge", "2b", 0, 0, 0.5]}, "method": {"name": "HSE06 supercell at one k-point, with the atoms held where r²SCAN left them after a search in PBEsol, and corrected for its size", "program": "VASP 6.6.1, with our DFT code for the band gap and the permittivities, and pydefect 0.10.1 for the correction"}, "notes": ["VASP then ran HSE06 on six of the defect's structures and on the perfect cell, with the atoms held. Those are the states that were stable in r²SCAN or might become so, and the hybrid hasn't tested any other charge. The valence-band top is the perfect cell's highest level, moved by r²SCAN's step from its k-point to the true top, and the gap of 1.7 eV is HSE06's by our DFT code.", "The remaining notes are on the crystal's structure and ground state.", "The gap in r²SCAN is typically 20 to 30% too narrow, by our tests."], "caution": "Some of these results are doubtful; see the notes after them.", "values": {"host_band_gap_eV": 1.72, "stable_charges": [2, 0], "further_charges_may_be_stable": true, "transition_levels": [{"charges": "+2/0", "above_valence_band_eV": 0.1, "below_conduction_band_eV": 1.61}]}, "structure": {"cell": {"a": 5.444, "c": 10.735}, "sites": [["Be", "2a", 0, 0, 0], ["Cd", "2c", 0, 0.5, 0.25], ["Ge", "2b", 0, 0, 0.5], ["Ge", "2d", 0, 0.5, 0.75], ["P", "8g", 0.2247, 0.2538, 0.8854]], "relaxed_in": "r²SCAN", "starting_structure": "a calculated one from the Open Quantum Materials Database"}, "ground_state": {"method": "r²SCAN", "program": "our DFT code", "energy_above_hull_meV_per_atom": 44, "magnetic_order": "none"}, "notes_on_the_results": {"notes": ["Charges from +2 to −4 were calculated, in a supercell of 48 atoms whose images lie 10.1 Å apart. There, at one mean-value k-point, away from Γ, VASP relaxed 35 defect structures with PBEsol, and then, with r²SCAN, the best at each charge that the defect held. A relaxation stops, often at its first step in the second functional, once it is predicted to gain under 4 meV more in the first or 8 meV in the second, and that gain is counted. One that runs out of steps may have up to 50 meV left. The size correction (after Kumagai and Oba) uses a static permittivity of 12.0 to 12.4 by axis. Of two sites it is on the one that is lowest at a charge of −4, by 0.45 eV in PBEsol. Its other charges were started only there, and on another site its levels may differ.", "As the Fermi level rises through the gap, the defect's charge goes from +2 to 0. (+2/0) lies 0.10 eV above the valence-band top and 1.61 eV below the conduction-band bottom. It takes more than one electron at once, and there the charge +1 lies at most 0.10 eV higher (which is what a free hole adds to the charge of 0), so the size of any negative U isn't known. No negative state was found to be stable in the gap (though the crossing (0/−2) lies only 0.08 eV inside the conduction band).", "Counting from the valence-band top, the study from r²SCAN's energies, in the same gap, has (+2/0) at 0.06 eV; (0/−2) unsettled at 1.71 eV.", "At a charge of 0, one P atom nearby moves 2.4 Å, into the empty site, and then has 3 P at 2.23 to 2.29 Å. At a charge of +2, one P atom nearby moves 2.3 Å, into the empty site, and then has 3 P at 2.22 to 2.29 Å.", "At a charge of −2 or above, the vacancy's holes can bond the anions around it in many ways. So further starting structures brought those anions together, or moved one towards the empty site. The most promising new structures, if any, were also relaxed in r²SCAN, and count where it finds them clearly lower. A still lower one isn't ruled out. That near the valence-band top, and at so high a charge, (+2/0) may not lie in the gap at all, given the error of the correction for the cell's size. Not every starting structure settled in the search for a distortion that traps a hole at a charge of −2, so a lower state at a charge of −1 may have been missed.", "At a charge of 0 and +2 it has in effect become P on Ge's site beside a vacancy of P. No barrier to that change was calculated, so a plain vacancy may persist, with other levels. Only the nearest neighbours are listed, so longer bonds may be left out.", "The study in r²SCAN has these doubts, which the hybrid hasn't tested. With the Fermi level at the conduction-band bottom, Be on Ge's site and a distant vacancy of Be together cost 2.2 eV less, so there this vacancy may turn into such a pair."], "on_the_method": {"known_error": "This sort of defect wasn't checked systematically, but donors' levels deeper than 0.1 eV were 0.3 eV from measured ones on average, and anion vacancies' 0.5 eV."}}, "run_times": {"this_property": ["Our DFT code, r²SCAN single point (8 atoms, 75 k-points): 9 s on 4 vCPUs (Intel Xeon Platinum 8259CL).", "Our DFT code, HSE06 single point with band energies (8 atoms, 5×5×5 k-mesh, bands at 4 k-points): 77 s on 16 vCPUs (Intel Xeon).", "Our DFT code, r²SCAN single point with band energies (8 atoms, 128 k-points, bands at 4 k-points): 9 s on 4 vCPUs (Intel Xeon).", "Our DFT code, r²SCAN DFPT Γ-point phonons, permittivity and Born charges with their ground state (8 atoms, 5×5×5 k-mesh, further k-points of its own for the field's response): 23 s on 16 vCPUs (AMD EPYC).", "pydefect, finite-size charge corrections, 40 runs: 2 to 3 s each on 4 vCPUs (AMD EPYC), summing to 93 s.", "Its runs, timed or not, include those on the perfect crystal, and the semilocal search for the defect's structures."]}}